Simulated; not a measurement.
{"formula": "Hf3NbC2N2", "space_group": "R-3m", "property": "surface energy and work function", "of": {"face": "(1 0 -1 1)", "terminations": ["Nb, with N at 0.35 Å beneath it as cut", "N, with Hf at 0.35 Å beneath it as cut"]}, "method": {"name": "r²SCAN on a slab", "program": "dft", "known_error": "In our r²SCAN tests, work functions were 0.2 eV too low on average and up to 0.7 (37 faces of 16 crystals), and five elements' mean surface energies within 21% of measurement; compounds' are untested."}, "notes": ["The surface stress is rough: in our test on one face of a metal, it went from 0.8 to 1.9 N/m with the mesh and the thickness.", "The cut breaks 23.6 Hf–Hf (3.22 to 3.27 Å), 17.7 Hf–N (2.26 to 2.33 Å), 8.9 Hf–Nb (3.16 Å), 8.9 Nb–C (2.27 Å), 5.9 Hf–C (2.24 Å) and 5.9 Nb–Nb (3.22 Å) bonds per nm², for the two new faces together.", "The slab's two sides differ, so its energy and stress are their means, and any pair of numbers is in the order of the terminations.", "The slab is bare and stoichiometric. A learned potential (PET-OMat) chose its cut and starting positions, from which r²SCAN relaxed it, with its middle held. A reconstruction may have been missed, and no other thickness was tried.", "The values leave out spin–orbit coupling."], "values": {"mean_surface_energy_J_per_m2": 3.13, "work_function_eV": [4.27, 4.44], "mean_tensile_surface_stress_averaged_over_directions_N_per_m": -1.2, "outer_atoms_move_out_from_slab_middle_A": [{"Nb": -0.26}, {"N": -0.27}]}, "structure": {"cell": {"a": 3.218, "c": 31.453}, "sites": [["Hf", "3a", 0, 0, 0], ["Hf", "6c", 0, 0, 0.2479], ["Nb", "3b", 0, 0, 0.5], ["C", "6c", 0, 0, 0.1253], ["N", "6c", 0, 0, 0.374]], "relaxed_in": "r²SCAN", "starting_structure": "a calculated one, made by putting other elements into a structure from the Materials Project or the Crystallography Open Database and relaxing it with the learned potential PET-OMat", "slab": {"atoms": 32, "thickness_A": 11.1, "surface_cell": {"a": 3.22, "b": 10.65, "gamma": 98.7}}}, "ground_state": {"method": "r²SCAN", "program": "dft", "energy_above_hull_meV_per_atom": 14, "magnetic_order": "none"}, "notes_on_the_results": {"notes": ["Another cut of this face gives 2.97 J/m²."]}, "run_times": {"this_property": ["The learned potential PET-OMat, first guess at the structure, which DFT may not use (8 atoms): 8 s on 4 vCPUs (Intel Xeon).", "The learned potential PET-OMat, screening and relaxations of candidate slabs, 3 runs (at most 112 atoms): from 23 s (1 face) to 3.3 min (14 faces) on 16 vCPUs (AMD EPYC), summing to 4.6 min.", "r²SCAN relaxation in a fixed cell, 4 runs (cell with vacuum): from 28 s (16 atoms, 84 k-points, 5 steps) to 4.7 min (64 atoms, 24 k-points, 7 steps) on 16 vCPUs, summing to 10 min.", "r²SCAN relaxation in a fixed cell (8 atoms, 144 k-points, cell with vacuum, 5 steps): 36 s on 4 vCPUs (Intel Xeon).", "r²SCAN single point, 8 runs: from 12 s (16 atoms, 170 k-points, cell with vacuum) to 4.2 min (64 atoms, 54 k-points, cell with vacuum) on 16 vCPUs, summing to 14 min.", "r²SCAN single point, 2 runs (8 atoms): 35 s (289 k-points, cell with vacuum) and 1.8 min (2,023 k-points) on 4 vCPUs (Intel Xeon).", "Together these used 8.0 vCPU-hours.", "These runs were for 5 cuts of its faces together."]}}